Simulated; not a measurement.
{"formula": "Ba2PuTcO6", "space_group": "Fm-3m", "property": "orbital make-up of the electronic states", "method": {"name": "r²SCAN+U (U = 1 eV on Pu), with Löwdin's projections of the states", "program": "dft", "known_error": "We haven't tested it with a U on an f shell, and without a U another choice of orbitals often changes a share by 10 to 60% of itself, and typically moves a centre by 0.1 eV, or by 0.3 for an early metal's d and 0.7 for a metal's p."}, "notes": ["The DFT code projects the states on free atoms' orbitals, made orthogonal by Löwdin's method, and our own script averages over energy, so counts and shares are approximate.", "A shell's centre is the mean energy of the middle 80% of its filled states, over all its element's atoms, and its marks are the means around their 10% and 90% points. Its count includes its share of the bonds, so a formally empty shell has one too.", "What a shell has below the lowest energy that is counted, as in the 2s bands of N, O and F, is left out, so its count can be short.", "Energies are from the valence-band top, and states are counted down to −12 eV, or −17 for Ba 5p. A shell may have gaps between its marks, so its centre is a mean and needn't be a level. Weight in a distant band can pull a mark far out, and the centre too.", "The U lowers the filled states of the shell that it acts on and raises the empty ones, so these figures depend on its size.", "In reality the 5f states of Pu are much changed by spin–orbit coupling and by correlation, which are left out, so their figures are only a rough guide.", "The shares of the highest filled and the lowest empty state are means over any states that are degenerate with them. Those within 0.3 eV can differ, since a flatter band nearby can outweigh that state.", "The rest of the states lies in shells that aren't named, such as most elements' outer s, or in no orbital, as between the atoms. Most metals' empty p shells aren't projected on, so their neighbours' counts and shares take in part of that weight.", "The empty d shell of Ba is projected on for the shares, and not for the counts.", "The d shells of Ba and Pu are wide enough to take in part of the neighbours' states, so their weight in the filled states can be too high.", "These states are calculated without spin–orbit coupling, which would split Ba 5p.", "The remaining notes are on the crystal's structure and ground state.", "r²SCAN+U can choose the wrong magnetic order, or give one to a crystal that really has none."], "caution": "The crystal's structure or ground state is in some doubt; see the notes after the results.", "structure": {"cell": {"a": 8.445}, "sites": [["Ba", "8c", 0.25, 0.25, 0.25], ["Pu", "4a", 0, 0, 0], ["Tc", "4b", 0.5, 0.5, 0.5], ["O", "24e", 0.2614, 0, 0]], "relaxed_in": "r²SCAN+U (U = 1 eV on Pu)", "starting_structure": "a calculated one from the Alexandria database"}, "values": {"filled_shells": {"Ba 5p": {"electrons_per_atom": 5.9, "centre_eV": -12.53, "lower_mark_eV": -12.8, "upper_mark_eV": -11.8}, "Pu 6d": {"electrons_per_atom": 1.5, "centre_eV": -4.21, "lower_mark_eV": -5.8, "upper_mark_eV": -2.2}, "Pu 5f": {"electrons_per_atom": 4.8, "centre_eV": -2.04, "lower_mark_eV": -4.1, "upper_mark_eV": -0.9}, "Tc 4d": {"electrons_per_atom": 4.7, "centre_eV": -3.5, "lower_mark_eV": -5.9, "upper_mark_eV": -0.4}, "O 2p": {"electrons_per_atom": 4.9, "centre_eV": -3.62, "lower_mark_eV": -5.5, "upper_mark_eV": -1.9}}, "shares_within_0.3_eV_of_the_valence_band_top_percent": {"Tc 4d": 53, "O 2p": 37, "Pu 5f": 5, "Ba 5d": 3, "Pu 6d": 1, "the rest": 2}, "shares_within_0.3_eV_of_the_conduction_band_bottom_percent": {"Pu 5f": 81, "Tc 4d": 9, "O 2p": 6, "Ba 5d": 1, "Pu 6d": 1, "the rest": 3}, "shares_of_the_highest_filled_state_percent": {"Tc 4d": 56, "O 2p": 41, "Ba 5d": 2, "the rest": 1}, "shares_of_the_lowest_empty_state_percent": {"Pu 5f": 84, "Tc 4d": 10, "O 2p": 3, "Ba 5d": 1, "the rest": 3}}, "ground_state": {"method": "r²SCAN+U", "program": "dft", "energy_above_hull_meV_per_atom": 5, "magnetic_order": "antiferromagnetic"}, "notes_on_the_results": {"notes": ["The highest energy at which Ba 5p holds most of the states is −12.32 eV, and the next band begins 5.95 eV above that.", "The remaining notes are on the crystal's structure and ground state.", "The ground state's moments on plutonium are the spins alone, without the orbital moments that spin–orbit coupling brings. The real moments on plutonium, and their order, may be quite different, or they may vanish.", "An order of the f orbitals strains the crystal by up to 0.4% and shifts atoms by up to 0.02 Å, which is averaged out in the structure that is given.", "The electrons with a U may settle in several states, and this is the lowest that a search found in this cell.", "The crystal has moments on Tc, which has no U, and in our tests on such compounds the gap in r²SCAN+U was typically a third of HSE06's."]}, "run_times": {"this_property": ["r²SCAN+U single point with density of states, 2 runs (20 atoms, 75 k-points, 700-point k-mesh for the density of states, spin-polarised): 3.2 min each on 16 vCPUs (Intel Xeon).", "Of these, the runs added for the analysis of the shells (methods run: r²SCAN+U) used 51 vCPU-minutes.", "Of these, the runs added for the analysis of the band edges (methods run: r²SCAN+U) used 52 vCPU-minutes.", "A calculation may also rest on runs that weren't added for it."]}}